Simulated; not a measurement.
{"formula": "ScAu2In", "space_group": "Fm-3m", "property": "Raman spectrum", "method": {"name": "harmonic modes at Γ, from force constants by perturbation theory in r²SCAN", "program": "The DFT code, with our own scripts for the modes and their symmetries", "known_error": "In our tests on 8 metals, half of 23 measured Raman lines were met within 2.1%, but three were 13 to 15% off."}, "notes": ["The lines' areas aren't calculated.", "The k-points can move a metal's low modes far: in our tests a denser mesh raised one by half in one metal, and made a large imaginary one real in another.", "The values leave out spin–orbit coupling."], "caution": "Some of these results are doubtful; see the notes after them.", "values": {"lines_allowed_by_symmetry": 1, "strongest_line_cm-1": 68, "strongest_line_percent_of_area": null, "strongest_line_efficiency_1e-9_per_cm_per_sr": null, "total_efficiency_1e-9_per_cm_per_sr": null, "lines": [{"frequency_cm-1": 68, "symmetry": "T2g", "kinetic_energy_and_motion": "Au 100%"}], "optical_modes_by_where_symmetry_allows_them": {"Raman": "T2g", "infrared": "2T1u"}}, "structure": {"cell": {"a": 6.738}, "sites": [["Sc", "4a", 0, 0, 0], ["Au", "8c", 0.25, 0.25, 0.25], ["In", "4b", 0.5, 0.5, 0.5]], "relaxed_in": "r²SCAN", "starting_structure": "a measured one from the Crystallography Open Database"}, "ground_state": {"method": "r²SCAN", "program": "dft", "energy_above_hull_meV_per_atom": 17, "magnetic_order": "none"}, "notes_on_the_results": {"notes": ["In r²SCAN the crystal has no gap, so any laser would be in resonance.", "A separate calculation of its harmonic spectrum, by frozen waves, found no imaginary mode at its own wavevectors."]}, "run_times": {"this_property": ["r²SCAN DFPT Γ-point phonons with their ground state (4 atoms, 14×14×14 k-mesh): 2.2 min on 16 vCPUs (AMD EPYC)."]}}